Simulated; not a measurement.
{"material": "amorphous Si₇₈N₁₇O₅ at 2.291 g/cm³", "family": "covalent amorphous films", "design": {"base": "Si", "second": "O", "second_percent": 5, "third": "N", "third_percent": 17, "fourth": null, "fourth_percent": 0, "packing": 92}, "nominal_atomic_percent": {"N": 17.0, "O": 5.0, "Si": 78.0}, "method": "One cell of this glass, which learned potentials quenched from the melt and DFT then relaxed. One cell's values scatter about the glass's. Springs hindered gas molecules from forming while it was hot, and where there is Si they also hinder any O from bonding to C or H. The density is an input. So fast a quench leaves far more dangling bonds than a real film has, and the composition may really crystallise or unmix. VASP then calculated the cells in r²SCAN+rVV10 at one k-point, without spin. A cell counts as relaxed if no force is over 0.15 eV/Å. A learned potential proposes how the ions follow a strain or a field, and directions in which it slides are pinned. That can leave one cell's modulus a fifth too high. The moduli are Voigt's averages, an upper bound. Neighbours are counted within 0.4 Å of the sum of their covalent radii but not across four-membered rings, and their means are over the atoms other than hydrogen. The mean bond length averages each kind of bond's median, and leaves out bonds to hydrogen. The formation energy is from the elements' crystals and molecules, whose runs had their own cutoff and k-meshes, with no correction. The electrons' responses are plain r²SCAN's. The spectrum is of independent electrons on a finer mesh, with the empty bands raised by HSE06's shift. The index is at 633 nm, from ε∞ in a finite field, with that spectrum's dispersion. A defect's absorption can pull a cell's index below √ε∞.", "check_against_measurements": {"summary": "Against measurements on deposited films, at their measured densities, this method's mean error, and its root-mean-square error in a change, were: Young's modulus 15% high and 31% (9 cases, and 4 with no value); index 31% high and 76% (10 cases, and 7 with no value); dielectric constant κ 4% low and 23% (13 cases, and 1 with no value). Over amorphous materials of all sorts, they were 1% high and 2% for 50 bond lengths, and 1% high and 13% for 53 coordination numbers. The index did no better than predicting no change. No formation energy or thermal conductivity was compared.", "properties": {"Young's modulus": {"bar": "missed, with an error in a change of 31%, against a bar of 22% and 143% for predicting no change", "least_change_taken_as_resolved": "37%"}, "dielectric constant κ": {"bar": "missed, with an error in a change of 23%, against a bar of 15% and 40% for predicting no change", "least_change_taken_as_resolved": "27%"}, "mean bond length": {"bar": "missed, with an error in a change of 2.7% among films, against a bar of 2% and 22% for predicting no change", "least_change_taken_as_resolved": "4%"}, "mean coordination number": {"bar": "missed, with an error in a change of 13% (15% among films), against a bar of 10% and 69% for predicting no change", "least_change_taken_as_resolved": "17%"}}, "failed": {"refractive index": "an error in a change of 76%, against a bar of 3.5% and 18% for predicting no change"}}, "atoms_in_the_cell": {"N": 16, "O": 5, "Si": 76}, "density_g_per_cm3": 2.291, "youngs_modulus_gpa": 119.477, "mean_coordination": 3.691, "mean_bond_length_angstrom": 2.184, "formation_energy_ev_per_atom": -0.255, "pressure_gpa": -3.749, "bulk_modulus_gpa": 68.627, "shear_modulus_gpa": 49.377, "hse06_gap_between_levels_at_gamma_ev": 0.672, "failures": ["It gave no response to a field. Its ε∞ was very uneven or far too large, as a level in the gap can make it, and is left out."], "structure_from_the_learned_potential": {"cubic_cell_side_angstrom": 12.091, "positions_angstrom": {"N": [[10.849, 0.476, 6.387], [1.2, 10.281, 12.038], [10.233, 10.488, 10.668], [8.877, 11.057, 7.636], [0.029, 8.449, 10.021], [10.358, 10.434, 4.266], [0.091, 7.969, 1.47], [8.871, 5.735, 9.846], [8.673, 8.656, 6.078], [0.853, 11.133, 5.355], [10.172, 9.952, 1.351], [8.06, 5.833, 0.542], [0.564, 10.485, 2.63], [9.644, 8.395, 8.787], [9.975, 7.718, 11.619], [11.175, 9.737, 6.814]], "O": [[4.514, 2.83, 0.635], [2.082, 3.693, 1.19], [4.112, 4.242, 2.883], [5.275, 5.678, 4.841], [3.203, 1.853, 2.724]], "Si": [[1.241, 4.923, 0.442], [4.064, 10.066, 6.633], [8.306, 4.018, 9.618], [8.908, 9.372, 4.428], [0.782, 6.476, 2.148], [3.547, 10.196, 3.851], [3.05, 2.283, 8.441], [10.474, 8.216, 1.188], [2.575, 0.586, 10.041], [1.956, 11.463, 6.732], [5.537, 10.208, 8.561], [8.397, 7.148, 8.862], [6.694, 8.564, 9.802], [7.315, 7.294, 1.294], [6.268, 5.393, 6.141], [6.513, 0.366, 10.044], [11.1, 4.221, 0.156], [4.167, 10.867, 0.589], [5.988, 3.794, 9.57], [10.949, 10.846, 2.632], [3.54, 9.013, 1.82], [10.478, 8.785, 10.263], [7.279, 9.248, 12.033], [4.94, 7.09, 1.78], [4.476, 11.33, 10.386], [9.564, 9.448, 7.388], [10.863, 1.764, 11.886], [11.36, 4.59, 2.525], [5.519, 3.897, 11.919], [5.355, 1.825, 8.495], [8.295, 6.903, 6.501], [10.962, 11.981, 9.95], [7.248, 11.663, 7.852], [9.209, 10.617, 0.005], [7.892, 3.37, 3.333], [8.337, 1.09, 2.674], [4.948, 5.417, 8.217], [1.17, 9.35, 1.447], [10.943, 3.794, 7.1], [7.244, 11.083, 3.579], [0.747, 7.53, 8.702], [8.707, 2.66, 11.617], [2.544, 8.62, 5.429], [1.561, 11.312, 3.783], [5.297, 11.352, 5.002], [2.082, 1.659, 6.302], [6.352, 10.973, 1.311], [11.953, 2.459, 3.551], [4.57, 5.991, 11.837], [2.756, 7.841, 9.888], [9.002, 7.449, 2.911], [2.067, 6.6, 4.186], [10.66, 1.029, 2.141], [4.213, 5.707, 3.598], [0.624, 5.282, 7.884], [11.27, 11.017, 5.655], [9.417, 6.031, 11.502], [9.834, 0.467, 7.823], [1.304, 9.561, 10.459], [8.913, 2.763, 7.664], [11.799, 1.935, 5.933], [3.474, 3.173, 1.838], [10.167, 5.547, 5.755], [1.039, 11.35, 8.992], [6.165, 1.131, 6.368], [0.433, 8.568, 6.657], [4.943, 7.134, 9.821], [2.518, 5.691, 10.809], [7.809, 0.493, 0.313], [0.298, 6.376, 5.778], [7.279, 3.173, 5.734], [1.983, 11.886, 0.187], [2.003, 1.529, 3.817], [2.731, 4.579, 8.716], [9.426, 5.177, 3.609], [7.561, 4.178, 0.981]]}}, "structure_relaxed_by_dft": {"cubic_cell_side_angstrom": 12.091, "positions_angstrom": {"N": [[10.854, 0.481, 6.37], [1.166, 10.299, 12.054], [10.262, 10.495, 10.68], [8.892, 11.06, 7.614], [0.029, 8.43, 10.05], [10.348, 10.419, 4.278], [0.08, 7.978, 1.51], [8.877, 5.713, 9.866], [8.681, 8.636, 6.088], [0.855, 11.097, 5.364], [10.16, 9.96, 1.363], [8.053, 5.824, 0.551], [0.543, 10.487, 2.656], [9.642, 8.393, 8.81], [9.966, 7.712, 11.647], [11.167, 9.731, 6.825]], "O": [[4.533, 2.804, 0.644], [2.114, 3.729, 1.195], [4.163, 4.256, 2.872], [5.326, 5.734, 4.787], [3.215, 1.881, 2.763]], "Si": [[1.283, 4.952, 0.424], [4.12, 10.03, 6.63], [8.307, 3.996, 9.621], [8.9, 9.355, 4.43], [0.787, 6.476, 2.155], [3.546, 10.236, 3.838], [3.042, 2.243, 8.462], [10.459, 8.221, 1.214], [2.585, 0.573, 10.091], [1.953, 11.432, 6.75], [5.586, 10.147, 8.551], [8.406, 7.134, 8.88], [6.704, 8.522, 9.837], [7.287, 7.296, 1.288], [6.261, 5.406, 6.118], [6.485, 0.28, 9.993], [11.132, 4.223, 0.164], [4.072, 10.96, 0.555], [5.985, 3.772, 9.552], [10.932, 10.858, 2.647], [3.532, 9.077, 1.799], [10.481, 8.78, 10.284], [7.287, 9.256, 12.035], [4.908, 7.132, 1.742], [4.448, 11.262, 10.339], [9.567, 9.439, 7.402], [10.875, 1.734, 11.915], [11.342, 4.605, 2.52], [5.516, 3.874, 11.907], [5.362, 1.783, 8.498], [8.314, 6.89, 6.503], [10.989, 11.971, 9.94], [7.254, 11.632, 7.821], [9.221, 10.63, 0.002], [7.858, 3.366, 3.335], [8.341, 1.098, 2.665], [4.936, 5.401, 8.198], [1.151, 9.377, 1.457], [10.953, 3.813, 7.072], [7.236, 11.061, 3.543], [0.738, 7.537, 8.71], [8.718, 2.663, 11.651], [2.567, 8.665, 5.43], [1.552, 11.338, 3.783], [5.32, 11.339, 5.009], [2.091, 1.634, 6.303], [6.288, 10.998, 1.26], [11.955, 2.485, 3.536], [4.588, 5.966, 11.826], [2.753, 7.837, 9.873], [8.97, 7.445, 2.904], [2.097, 6.626, 4.201], [10.659, 1.046, 2.158], [4.23, 5.738, 3.56], [0.629, 5.295, 7.866], [11.267, 11.004, 5.661], [9.422, 6.018, 11.526], [9.852, 0.469, 7.813], [1.311, 9.546, 10.498], [8.918, 2.765, 7.643], [11.815, 1.929, 5.911], [3.496, 3.183, 1.845], [10.18, 5.564, 5.727], [1.071, 11.318, 9.0], [6.184, 1.12, 6.363], [0.434, 8.575, 6.663], [4.939, 7.109, 9.818], [2.534, 5.688, 10.775], [7.797, 0.501, 0.296], [0.307, 6.399, 5.758], [7.248, 3.171, 5.729], [1.826, 12.016, 0.279], [1.992, 1.558, 3.825], [2.734, 4.545, 8.704], [9.405, 5.174, 3.596], [7.536, 4.172, 0.991]]}}, "run_times": ["melt and quenches on learned NEPs in LAMMPS, and an anneal on PET-MAD-S 1.6, 6 runs (97 to 104 atoms): 4,287 to 5,875 s each on 4 vCPUs (AMD EPYC).", "r²SCAN+rVV10 relaxation in VASP, 6 runs (97 to 104 atoms): 316 to 898 s each on 16 vCPUs (AMD EPYC, Intel Xeon).", "r²SCAN response to a field in VASP, 2 runs (97 to 104 atoms): 1,942 to 3,420 s each on 16 vCPUs (AMD EPYC).", "r²SCAN+rVV10 force constants in VASP, 2 runs (97 to 104 atoms): 561 to 817 s each on 16 vCPUs (AMD EPYC, Intel Xeon).", "r²SCAN+rVV10 elastic constants in VASP, 6 runs (97 to 104 atoms): 667 to 1,598 s each on 16 vCPUs (AMD EPYC, Intel Xeon).", "HSE06 levels in VASP, 4 runs (97 to 104 atoms): 93 to 152 s each on 16 vCPUs (Intel Xeon).", "r²SCAN optical spectrum in VASP, 4 runs (97 to 104 atoms): 320 to 524 s each on 16 vCPUs (Intel Xeon).", "r²SCAN response to a field in VASP, with no result, 2 runs: 55 to 107 s each on 16 vCPUs (AMD EPYC, Intel Xeon)."]}